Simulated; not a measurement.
{"formula": "CaCo2Ga2B", "space_group": "P4/mmm", "property": "magnetic moments under pressure", "method": {"name": "r²SCAN, from cells of slightly less and more volume with the shape and atoms relaxed, at 0 K", "program": "dft", "known_error": "In our tests of r²SCAN on three strongly magnetic metals, the net moment's fall with pressure was within 12% of the measured one in two of them, but three times too small in YFe₂, and in 29 crystals whose d ln m/d ln V was 1 or more, another meta-GGA found no magnetic order in half, and typically differed by a factor of two in the rest."}, "notes": ["The remaining notes are on the crystal's structure and ground state.", "r²SCAN puts the magnetic metals Cr, Fe and Co too low in energy beside many of their compounds, so one that has been made can seem unstable, most of all where that element is among its competing phases.", "r²SCAN can give a metal moments that are too large, or that the real one lacks, and can choose the wrong order."], "structure": {"cell": {"a": 3.917, "c": 5.527}, "sites": [["Ca", "1a", 0, 0, 0], ["Co", "2e", 0, 0.5, 0.5], ["Ga", "2h", 0.5, 0.5, 0.2374], ["B", "1b", 0, 0, 0.5]], "relaxed_in": "r²SCAN", "starting_structure": "a calculated one from the Alexandria database"}, "values": {"log_moment_slope_with_log_volume": 2.62, "hydrostatic_bulk_modulus_GPa": 115}, "ground_state": {"method": "r²SCAN", "program": "dft", "energy_above_hull_meV_per_atom": 57, "magnetic_order": "antiferromagnetic"}, "notes_on_the_results": {"notes": ["With 2% less and more volume (steps of 0.02 in ln V), and the shape and atoms relaxed, in the same magnetic order, the pressure changes by +2.41 and −2.17 GPa, which is a bulk modulus of 115 GPa. Each 1% of volume changes a by 0.28% and c by 0.43%.", "The integral of the spin density's size, which is 0.27 μB per atom, changes by −5.08% when squeezed and by +5.41% when stretched, so d ln m/d ln V is 2.62."]}, "run_times": {"this_property": ["r²SCAN relaxation in a fixed cell, 5 runs (12 atoms, 486 k-points, spin-polarised): from 15 s (1 step) to 36 s (3 steps) on 16 vCPUs (Intel Xeon), summing to 2.1 min."]}}